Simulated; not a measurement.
{"formula": "KPuCl5", "space_group": "C2/c", "property": "magnetic ground state among collinear orders", "method": {"name": "r²SCAN+U (U = 1 eV on Pu)", "program": "dft", "known_error": "Our tests don't give its error for the magnetic order of a compound of Np or Pu, and it can choose the wrong order, or give one to a crystal that really has none."}, "notes": ["The moments are spins alone, and a site's is that within a sphere whose radius is about 0.4 of its atom's shortest bond.", "A label such as Cl3 counts that element's sites, in the structure's order.", "The values with spin–orbit coupling rest on a further run, with no atom moved and the spins started along c. All the others leave it out. A small change in an actinide's spin doesn't show that the coupling matters little.", "The moments on plutonium are the spins alone, without the orbital moment, which opposes the spin and is usually as large or larger. The real moments on plutonium, and their order, may be quite different, or they may vanish."], "caution": "Some of these results are doubtful; see the notes after them.", "structure": {"cell": {"a": 11.974, "b": 8.339, "c": 10.599, "beta": 114.38}, "sites": [["K", "4e", 0, 0.4671, 0.25], ["Pu", "4a", 0, 0, 0], ["Cl", "4e", 0, 0.0747, 0.25], ["Cl", "8f", 0.0742, 0.2907, 1.0021], ["Cl", "8f", 0.217, 0.1094, 0.6186]], "relaxed_in": "r²SCAN+U (U = 1 eV on Pu)", "starting_structure": "a calculated one from the Alexandria database"}, "values": {"magnetic_order": "ferromagnetic", "kind_of_order_is_decided_in_this_method": false, "net_moment_μB_per_formula_unit": 4.0, "magnetisation_T": 0.19, "site_moments_μB": {"Pu": 3.83, "Cl3": -0.03}, "with_spin_orbit": {"sizes_of_spin_moments_μB": {"Pu": 3.65}, "net_spin_moment_μB_per_formula_unit": 3.85}, "without_it_on_the_same_k_points": {"sizes_of_spin_moments_μB": {"Pu": 3.83}, "net_spin_moment_μB_per_formula_unit": 4.0}, "list_of_orders": [{"order": "parallel spins", "energy_meV_per_magnetic_atom": 0}, {"order": "spins opposed in none of the Pu–Pu pairs at 5.30 Å and half at 7.30 Å", "energy_meV_per_magnetic_atom": 0.2}, {"order": "spins opposed in none of the Pu–Pu pairs at 5.30 Å and all at 7.30 Å", "energy_meV_per_magnetic_atom": 0.3}, {"order": "spins opposed in half of the Pu–Pu pairs at 5.30 Å and none at 7.30 Å", "energy_meV_per_magnetic_atom": 0.9}, {"order": "spins opposed in all of the Pu–Pu pairs at 5.30 Å and all at 7.30 Å", "energy_meV_per_magnetic_atom": 1.8}]}, "ground_state": {"method": "r²SCAN+U", "program": "dft", "energy_above_hull_meV_per_atom": 39}, "notes_on_the_results": {"notes": ["By their coarse meshes of k-points, the list's energies can be several meV off.", "The magnetic order is undecided, since the lowest states are too close to rank with confidence. One of them has opposed spins and no net moment, and the values are for another. The pairs that Cl bridges at over 140° are Pu–Cl–Pu at 5.30 Å (154°).", "This is the lowest state found from eight collinear starts. The list's distances and energies, per Pu, are from rougher runs with fewer k-points, on the structure relaxed from parallel spins. With the full k-points, and relaxed only where that promised a gain, the best other state lies 0.2 meV per Pu higher. In the rougher runs, an opposed order at +1.8 meV per Pu has a gap in r²SCAN+U that is 0.17 eV wider than parallel spins'. The list leaves out further states, from +1.0 up.", "The electrons with a U may settle in several states, and this is the lowest that a search found in this cell."]}}